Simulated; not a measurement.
{"formula": "Rb5Pa3Te8", "space_group": "R-3m", "property": "orbital make-up of the electronic states", "method": {"name": "r²SCAN+rVV10, with Löwdin's projections of the states", "program": "our DFT code", "known_error": "In our tests on 61 crystals, our DFT code and VASP agreed within 0.05 eV on a centre and 1 point on a share nine times in ten, but another choice of orbitals often changes a share by 10 to 60% of itself, and typically moves a centre by 0.1 eV, or by 0.3 for an early metal's d and 0.7 for a metal's p."}, "notes": ["Our DFT code projects the states on free atoms' orbitals, made orthogonal by Löwdin's method, and our own script averages over energy, so counts and shares are approximate.", "A shell's centre is the mean energy of the middle 80% of its filled states, over all its element's atoms, and its marks are the means around their 10% and 90% points. Its count includes its share of the bonds, so a formally empty shell has one too.", "Energies are from the valence-band top, and states are counted down to −12 eV, or −17 for Rb 4p, Pa 6d, Te 5s and Te 5p. A shell may have gaps between its marks, so its centre is a mean and needn't be a level. Weight in a distant band can pull a mark far out, and the centre too.", "In reality the 5f states of Pa are much changed by spin–orbit coupling and by correlation, which are left out, so their figures are only a rough guide.", "The shares of the highest filled and the lowest empty state are means over any states that are degenerate with them. Those within 0.3 eV can differ, since a flatter band nearby can outweigh that state.", "The rest of the states lies in shells that aren't named, such as most elements' outer s, or in no orbital, as between the atoms. Most metals' empty p shells aren't projected on, so their neighbours' counts and shares take in part of that weight.", "The d shell of Pa is wide enough to take in part of the neighbours' states, so its weight in the filled states can be too high.", "These states are calculated without spin–orbit coupling, which would split Rb 4p and Te 5p.", "The remaining notes are on the crystal's structure and ground state.", "Few compounds of Pa have been made, so a missing competing phase is likelier than usual.", "A partly filled 5f shell has several states in r²SCAN, and a calculation can end in one that is up to 0.1 eV per atom above the lowest, with another gap and another ranking of the magnetic orders.", "r²SCAN+rVV10 can choose the wrong magnetic order, or give one to a crystal that really has none."], "caution": "The crystal's structure or ground state is in some doubt; see the notes after the results.", "values": {"filled_shells": {"Rb 4p": {"electrons_per_atom": 6.0, "centre_eV": -12.2, "lower_mark_eV": -12.6, "upper_mark_eV": -11.2}, "Pa 6d": {"electrons_per_atom": 2.3, "centre_eV": null, "lower_mark_eV": null, "upper_mark_eV": -2.3}, "Pa 5f": {"electrons_per_atom": 1.9, "centre_eV": -0.86, "lower_mark_eV": -2.6, "upper_mark_eV": 0.0}, "Te 5s": {"electrons_per_atom": 1.7, "centre_eV": -11.16, "lower_mark_eV": -12.0, "upper_mark_eV": -10.5}, "Te 5p": {"electrons_per_atom": 4.7, "centre_eV": -2.75, "lower_mark_eV": -3.9, "upper_mark_eV": -1.8}}, "shares_within_0.3_eV_of_the_valence_band_top_percent": {"Pa 5f": 87, "Pa 6d": 9, "Te 5p": 2, "the rest": 2}, "shares_within_0.3_eV_of_the_conduction_band_bottom_percent": {"Pa 5f": 71, "Pa 6d": 19, "Te 5p": 5, "Te 5s": 1, "the rest": 5}, "shares_of_the_highest_filled_state_percent": {"Pa 5f": 86, "Pa 6d": 10, "Te 5p": 2, "the rest": 2}, "shares_of_the_lowest_empty_state_percent": {"Pa 5f": 77, "Pa 6d": 16, "Te 5p": 4, "the rest": 3}}, "structure": {"cell": {"a": 9.391, "c": 25.153}, "sites": [["Rb", "3a", 0, 0, 0], ["Rb", "3b", 0, 0, 0.5], ["Rb", "9d", 0.5, 0, 0.5], ["Pa", "9e", 0.5, 0, 0], ["Te", "6c", 0, 0, 0.2651], ["Te", "18h", 0.1525, 0.8475, 0.5977]], "relaxed_in": "r²SCAN+rVV10", "starting_structure": "a calculated one from the Alexandria database"}, "ground_state": {"method": "r²SCAN+rVV10", "program": "our DFT code", "energy_above_hull_meV_per_atom": 40, "magnetic_order": "antiferromagnetic"}, "notes_on_the_results": {"notes": ["Part of Pa 6d lies far down, among the s bands, which pull its lower mark down to −11.0 eV, and can pull its centre too, which comes out at −3.95 eV, so neither is given as a value.", "The highest energy at which Rb 4p holds most of the states is −11.53 eV, with no empty range between that and the next filled states.", "The remaining notes are on the crystal's structure and ground state.", "The ground state's moments on protactinium are the spins alone, without the orbital moments that spin–orbit coupling brings. The real moments on protactinium, and their order, may be quite different, or they may vanish.", "In its magnetic order, a distortion strains the crystal by up to 0.3% and shifts atoms by up to 0.04 Å, which is averaged out in the structure that is given.", "The ground state's band edges weren't searched for again with spin–orbit coupling, so its gap with that may be too wide.", "In r²SCAN+rVV10, a gap as narrow as this crystal's is often half the real one, or less."]}, "run_times": {"this_property": ["Our DFT code, r²SCAN+rVV10 single point with density of states (32 atoms, 3×3×3 k-mesh, 144-point k-mesh for the density of states, spin-polarised): 26 min on 16 vCPUs (Intel Xeon)."]}}